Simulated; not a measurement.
{"formula": "CuAlGeS4", "space_group": "I-4", "property": "point defect", "of": {"defect": "Cu vacancy"}, "method": {"name": "HSE06 supercell at one k-point, with the atoms held where r²SCAN left them after a search in PBEsol, and corrected for its size", "program": "VASP 6.6.1, with our DFT code for the band gap and the permittivities, and pydefect 0.10.1 for the correction"}, "notes": ["Charges from +1 to −1 were calculated, in a supercell of 56 atoms whose images lie 10.7 Å apart. There, at one mean-value k-point, away from Γ, VASP relaxed seven defect structures with PBEsol, and then, with r²SCAN, the best at each charge that the defect held. A relaxation stops, often at its first step in the second functional, once it is predicted to gain under 4 meV more in the first or 8 meV in the second, and that gain is counted. One that runs out of steps may have up to 50 meV left. The size correction (after Kumagai and Oba) uses a static permittivity of 7.8 to 9.2 by axis.", "The remaining notes are on the crystal's structure and ground state.", "r²SCAN puts Cu's and Ag's filled d levels too high, so such a compound's gap is typically 0.6 to 1.1 eV too narrow, and can close."], "caution": "Some of these results are doubtful; see the notes after them.", "values": {"host_band_gap_eV": 2.97, "stable_charges": [0, -1], "transition_levels": [{"charges": "0/-1", "above_valence_band_eV": 0.24, "below_conduction_band_eV": 2.73, "kind": "shallow acceptor"}]}, "structure": {"cell": {"a": 5.338, "c": 10.031}, "sites": [["Cu", "2a", 0, 0, 0], ["Al", "2b", 0, 0, 0.5], ["Ge", "2c", 0, 0.5, 0.25], ["S", "8g", 0.2452, 0.2498, 0.3719]], "relaxed_in": "r²SCAN", "starting_structure": "a calculated one, made by putting other elements into a structure from the Materials Project or the Crystallography Open Database and relaxing it with the learned potential PET-OMat"}, "ground_state": {"method": "r²SCAN", "program": "our DFT code", "energy_above_hull_meV_per_atom": 0, "magnetic_order": "none"}, "notes_on_the_results": {"notes": ["VASP then ran HSE06 on two of the defect's structures and on the perfect cell, with the atoms held. Those are the states that were stable in r²SCAN or might become so, and the hybrid hasn't tested any other charge. The valence-band top is the perfect cell's highest level, moved by r²SCAN's step from its k-point to the true top, and the gap of 3.0 eV is HSE06's by our DFT code.", "As the Fermi level rises through the gap, the defect's charge goes from 0 to −1. (0/−1) is shallow: no deeper state of its hole was found, and a hydrogen-like model with a calculated band mass of 1.2 free-electron masses binds it by roughly 0.24 eV. No positive state was found to be stable in the gap.", "Counting from the valence-band top, the study from r²SCAN's energies, in the same gap, has (0/−1) shallow, about 0.24 eV from the valence-band top by a hydrogen-like model.", "At a charge of −1, its 4 nearest S (at first 2.30 Å away) move about 0.05 Å inwards.", "In HSE06 some of the charge is in a band at a charge of 0, so that state is left out.", "These further numbers aren't settled. A state at a charge of 0 isn't counted, since some of the charge is in a band. If it is counted, then by HSE06's own states, at 0 and −1, (0/−1) lies 0.24 eV above the valence-band top. The energy of so spread a hole depends on the cell. At its one k-point, the perfect crystal's highest filled level lies 0.04 eV below the valence-band top, and the hole gains up to 0.11 eV by exchange with itself.", "A shallow level's depth isn't the hybrid's own, since the model takes its mass and permittivity from the study in r²SCAN. HSE06 often makes so wide a gap too narrow, by a few tenths of an eV or, in the widest, by over 2 eV, so levels may lie further from one edge or both than is given, and one just inside the true gap may be missed."], "on_the_method": {"known_error": "This sort of defect wasn't checked systematically, but donors' levels deeper than 0.1 eV were 0.3 eV from measured ones on average, and anion vacancies' 0.5 eV."}}, "run_times": {"this_property": ["Our DFT code, r²SCAN single point (7 atoms, 75 k-points): 5 s on 4 vCPUs (AMD EPYC).", "Our DFT code, HSE06 single point with band energies (7 atoms, 75 k-points, bands at 5 k-points): 46 s on 16 vCPUs (AMD EPYC).", "Our DFT code, r²SCAN single point with band energies (7 atoms, 128 k-points, bands at 4 k-points): 8 s on 4 vCPUs (Intel Xeon).", "Our DFT code, r²SCAN DFPT Γ-point phonons, permittivity and Born charges with their ground state (7 atoms, 5×5×5 k-mesh, further k-points of its own for the field's response): 20 s on 16 vCPUs (AMD EPYC).", "pydefect, finite-size charge corrections, 7 runs: 2 to 3 s each on 4 vCPUs (AMD EPYC), summing to 16 s.", "Its runs, timed or not, include those on the perfect crystal, and the semilocal search for the defect's structures."]}}